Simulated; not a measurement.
{"formula": "RbCO2N4", "space_group": "C2/c", "property": "lattice thermal conductivity", "of": {"temperature_K": 300}, "method": {"name": "the phonons' Boltzmann equation with three-phonon, four-phonon and isotope scattering, and wave-like tunnelling between branches, on forces from r²SCAN", "program": "The DFT code, phono3py 4.13 and FourPhonon 1.3, with our own scripts for the force constants", "known_error": "In our tests near 300 K, some in PBEsol, crystals that were too anharmonic for this method or had imaginary modes came out at 0.3 to 4 times the measured value."}, "notes": ["An element's sites are numbered in the order in which the structure lists them.", "Wavevectors q are in the reciprocal axes of the conventional cell.", "The remaining notes are on the crystal's structure and ground state.", "The gap in r²SCAN is typically 20 to 30% too narrow, by our tests."], "caution": "Some of these results are doubtful; see the notes after them.", "structure": {"cell": {"a": 9.128, "b": 11.574, "c": 9.222, "beta": 110.91}, "sites": [["Rb", "4e", 0, 0.043, 0.25], ["Rb", "4e", 0, 0.4545, 0.25], ["C", "8f", 0.0996, 0.233, 0.9559], ["O", "8f", 0.1415, 0.3823, 0.584], ["O", "8f", 0.1974, 0.2565, 0.3076], ["N", "8f", 0.0542, 0.1995, 0.5959], ["N", "8f", 0.1513, 0.3395, 0.9378], ["N", "8f", 0.1652, 0.2786, 0.624], ["N", "8f", 0.1976, 0.1437, 0.0178]], "relaxed_in": "r²SCAN", "starting_structure": "a measured one from the Crystallography Open Database"}, "values": {"conductivity_W_per_m_K": null}, "ground_state": {"method": "r²SCAN", "program": "dft", "energy_above_hull_meV_per_atom": 682, "magnetic_order": "none"}, "notes_on_the_results": {"notes": ["The conductivity isn't settled, since at 300 K the calculated widths of its phonons are on average 29.1% of their frequencies, counting none as over 100%, and we trust this perturbation theory only up to 8%. Without four-phonon scattering, whose calculated rates are unsure once they are so high, the mean width would be 8.6%. The fitted force constants give no imaginary phonon.", "The solution itself came to 0.55 W/(m K), as a mean over directions. That and the figures below may be far off, and count as no values. In our tests, crystals that were too anharmonic mostly came out at 0.4 to 0.9 times their measured conductivities, but CuI at 4 times. The force constants were fitted to the forces in 70 randomly displaced supercells, with Born charges found by perturbation theory with r²SCAN.", "By direction, the solution came to 0.79 W/(m K) along a, 0.54 along b and 0.22 along c, and its principal values are 0.22, 0.54 and 0.89. The lowest lies 2° from c.", "The heat capacity is 1.68 MJ/(m³ K). In displacements as large as classical thermal motion's, the cubic forces are 12% of the harmonic ones. The strongest bonds set that figure, which says little of a loosely held atom. Over all the modes, most of which carry little heat, the phonons' widths are on average 29.1% of their frequencies, and would be 8.6% without four-phonon scattering. Four-phonon collisions make 51% of the scattering of those that carry the heat.", "Half of the heat is carried by phonons below 36 cm⁻¹, and nine tenths below 124, in a spectrum that reaches 1467 and whose widest gap runs from 1107 to 1278. Half is carried by free paths of over 1.5 nm, in modes that hold 0.58% of the heat capacity. Half is carried by phonons that are faster than 1.5 km/s, and half by those that live longer than 1.0 ps. These medians follow whichever modes still carry the heat, so more scattering can raise them. Those figures are of the mean over directions. In the worst one, half of the heat is carried by modes that hold 0.39% of the heat capacity, and the carriers' velocities have a median component that way of 1.1 km/s, and their lifetimes a median of 1.0 ps. In the best, those are 1.0%, 1.1 km/s and 0.53 ps.", "By frequency, in steps of 25 cm⁻¹ from zero, the shares of the heat are 38, 34, 11, 5, 2, 2, 2, 1 and 1%, with 4% above 225. By branch, counted from the lowest at each wavevector, the first 6 carry 20, 23, 8, 13, 4 and 4%, and the other 90 together 28%.", "These are the 8 modes with the largest shares of the heat on this mesh of 150 wavevectors, each with its number of equivalent wavevectors, its frequency, speed and lifetime, and their joint share: branch 4 at q = (0, 1/3, 0), ×2, 39 cm⁻¹, 3.6 km/s, 2.6 ps, 10.5%; branch 1 at q = (0, 0, 1/5), ×2, 13 cm⁻¹, 2.1 km/s, 5.1 ps, 4.8%; branch 2 at q = (0, 0, 1/5), ×2, 14 cm⁻¹, 2.0 km/s, 5.0 ps, 4.3%; branch 2 at q = (1/5, 0, −1/5), ×2, 17 cm⁻¹, 2.3 km/s, 3.3 ps, 4.2%; branch 2 at q = (0, 1/3, 0), ×2, 19 cm⁻¹, 1.9 km/s, 3.5 ps, 3.8%; branch 1 at q = (1/5, 0, 0), ×2, 8 cm⁻¹, 1.7 km/s, 5.1 ps, 3.3%; branch 1 at q = (0, 1/3, 0), ×2, 13 cm⁻¹, 1.3 km/s, 5.8 ps, 3.1%; branch 2 at q = (1/5, 0, 0), ×2, 16 cm⁻¹, 2.0 km/s, 3.3 ps, 3.0%. The modes nearest Γ also stand for the longer waves that the mesh misses, so their shares, and those of the lowest frequencies, depend on the mesh. The four-phonon rates are sampled at random, so the lifetime and share of a mode that is scattered mostly that way can be far off.", "It would be 29% higher without four-phonon scattering, the same with one isotope of each element, and the same by relaxation times, which treat every collision as resisting the flow. Tunnelling between modes gives 84% of it, or 0.46 W/(m K), which is left out of the shares of the heat above. Our own correction for the longest sound waves, which phono3py's mesh samples poorly, gives 3% of the conductivity. In grains of 100 nm, whose walls scatter every phonon, it is 0.55 W/(m K), or 100% as much. That includes 0.46 W/(m K) of tunnelling, which was calculated again with the walls' scattering added to the modes' widths. Of the heat in those grains, tunnelling aside, half is carried below 37 cm⁻¹ and nine tenths below 130, and the lowest three branches carry 51%. With tunnelling, the conductivity within such a grain is 0.79 W/(m K) along a, 0.53 along b and 0.22 along c. Tunnelling isn't calculated again for the mean values without four-phonon scattering and with one isotope of each element, but is held at 0.46 W/(m K).", "By the fitted force constants, the lowest optical mode at Γ is 38 cm⁻¹, moving the atoms mostly along c, with 87% of its kinetic energy on Rb (74% on Rb1 and 14% on Rb2); and the lowest mode of the waves that double the cell, at q = (1/2, 1/2, 0), is 23 cm⁻¹, moving the atoms mostly along c, with 46% of its kinetic energy on N (15% on N4 and 14% on N2), 28% on O (17% on O2 and 11% on O1) and 19% on Rb (16% on Rb2). Under 40 cm⁻¹ the fit can be off by tens of cm⁻¹, and can hide a weak instability. A mode can be low because its atoms are heavy, so these shares needn't show which atom is held most loosely.", "At 300 K its phonons are strongly damped. Heat then also shifts their frequencies, which is left out, and can change the value by a third or more. The widths and the four-phonon share may be too high, and the conductivity too low, since the crystal has stiff bonds, with phonons up to 1467 cm⁻¹, and where such bonds swing, as in a molecular ion, this method can overstate four-phonon scattering.", "A separate calculation of its harmonic spectrum, by frozen waves, found no imaginary mode at its own wavevectors."]}, "run_times": {"this_property": ["Drawing of randomly displaced supercells: 3 s on 4 vCPUs (AMD EPYC).", "r²SCAN single point, 74 runs: from 9 s (96 atoms, 2×2×2 k-mesh) to 54 s (160 atoms, 12 k-points) on 16 vCPUs, summing to 26 min.", "r²SCAN DFPT permittivity and Born charges with their ground state (32 atoms, 36 k-points, further k-points of its own for the field's response): 4 s on one H100 GPU.", "phono3py and FourPhonon, phonon Boltzmann transport with three-phonon scattering and randomly sampled four-phonon processes, after a fit of force constants to given forces (32 atoms, 150 three-phonon q-points): 8.4 min on 16 vCPUs (Intel Xeon).", "Together these used 9.1 vCPU-hours and 4 s of an H100."]}}